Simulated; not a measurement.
{"formula": "ScRuSb2", "space_group": "P4/nmm", "property": "orbital make-up of the electronic states", "method": {"name": "r²SCAN, with Löwdin's projections of the states", "program": "our DFT code", "known_error": "In our tests on 61 crystals, our DFT code and VASP agreed within 0.05 eV on a centre and 1 point on a share nine times in ten, but another choice of orbitals often changes a share by 10 to 60% of itself, and typically moves a centre by 0.1 eV, or by 0.3 for an early metal's d and 0.7 for a metal's p."}, "notes": ["Our DFT code projects the states on free atoms' orbitals, made orthogonal by Löwdin's method, and our own script averages over energy, so counts and shares are approximate.", "A shell's centre is the mean energy of the middle 80% of its filled states, over all its element's atoms, and its marks are the means around their 10% and 90% points. Its count includes its share of the bonds, so a formally empty shell has one too.", "Energies are from the Fermi level, and states are counted down to −12 eV, or −17 for Sc 3d, Sb 5s and Sb 5p. A shell may have gaps between its marks, so its centre is a mean and needn't be a level. Weight in a distant band can pull a mark far out, and the centre too.", "Densities of states are of both spins, and are converged to about 5%, except beside narrow peaks and in dips. Those at the Fermi level are averaged over about 0.1 eV, so beside a steep edge they take in its tail.", "The rest of the states lies in shells that aren't named, such as most elements' outer s, or in no orbital, as between the atoms. Most metals' empty p shells aren't projected on, so their neighbours' counts and shares take in part of that weight.", "The d shell of Sc is wide enough to take in part of the neighbours' states, so its weight in the filled states and at the Fermi level can be too high.", "These states are calculated without spin–orbit coupling, which would split Sb 5p."], "structure": {"origin_choice": 2, "cell": {"a": 4.324, "c": 9.025}, "sites": [["Sc", "2c", 0.25, 0.25, 0.2369], ["Ru", "2a", 0.75, 0.25, 0], ["Sb", "2b", 0.75, 0.25, 0.5], ["Sb", "2c", 0.25, 0.25, 0.8378]], "relaxed_in": "r²SCAN", "starting_structure": "a calculated one from the Alexandria database"}, "values": {"filled_shells": {"Sc 3d": {"electrons_per_atom": 1.8, "centre_eV": -2.27, "lower_mark_eV": -6.6, "upper_mark_eV": -0.4}, "Ru 4d": {"electrons_per_atom": 7.6, "centre_eV": -2.4, "lower_mark_eV": -4.7, "upper_mark_eV": -0.8}, "Sb 5s": {"electrons_per_atom": 1.6, "centre_eV": -9.69, "lower_mark_eV": -11.6, "upper_mark_eV": -4.0}, "Sb 5p": {"electrons_per_atom": 3.4, "centre_eV": -3.6, "lower_mark_eV": -6.5, "upper_mark_eV": -1.0}}, "states_at_the_fermi_level_per_eV_per_atom": 0.37, "mean_states_per_eV_per_atom_in_ranges_from_the_fermi_level": {"−1.5 to 0 eV": 0.72, "−0.3 to 0 eV": 0.46, "0 to 0.3 eV": 0.38, "0 to 1.5 eV": 0.63}, "shares_at_the_fermi_level_percent": {"Sb 5p": 33, "Sc 3d": 31, "Ru 4d": 26, "Sb 5s": 3, "the rest": 7}, "states_at_the_fermi_level_per_eV_per_atom_of_its_element": {"Sc 3d": 0.46, "Ru 4d": 0.38, "Sb 5s": 0.025, "Sb 5p": 0.24}}, "ground_state": {"method": "r²SCAN", "program": "our DFT code", "energy_above_hull_meV_per_atom": 122, "magnetic_order": "none"}, "notes_on_the_results": {"notes": ["Within 1.5 eV of the Fermi level the density of states, per eV and atom and averaged over about 0.1 eV, is highest (1.18) at +1.30 eV. It stays above half of that from +0.63 to +1.48 eV. Within 1.5 eV of the Fermi level it is lowest (0.34) at +0.35 eV."]}, "run_times": {"this_property": ["Our DFT code, r²SCAN single point with density of states (8 atoms, 256 k-points, 1,800-point k-mesh for the density of states): 11 s on 16 vCPUs (AMD EPYC)."]}}